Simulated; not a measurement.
{"formula": "In3CrS6", "space_group": "R3", "property": "refractive index and optical absorption", "method": {"name": "r²SCAN by independent particles, moved to HSE06's gap, without excitons, local fields, phonons or spin–orbit coupling", "program": "dft", "known_error": "We have no test on magnets, and in our tests on 54 other crystals with direct gaps over 1.2 eV, it missed the refractive index measured below the gap by 3% on average."}, "notes": ["In a magnet one shift for all transitions is crude, and those within an ion's own shell, which colour many such crystals, are missing.", "Spin–orbit coupling, which is left out, may change the gap and this spectrum.", "HSE06 can open a false gap in a magnetic chalcogenide, pnictide or intermetallic compound of V, Cr, Fe, Co or Ni that is really a metal, or make a real gap far too wide: in one of our tests three times the measured one.", "The onsets share the error of HSE06's gap. In our tests on 44 magnetic insulators of 3d metals, HSE06 missed the measured gap, mostly an edge of absorption, by 0.7 eV on average, and was usually too wide.", "The remaining notes are on the crystal's structure and ground state.", "r²SCAN can choose the wrong magnetic order, or give one to a crystal that really has none."], "caution": "Some of these results are doubtful; see the notes after them.", "structure": {"cell": {"a": 6.464, "c": 17.321}, "sites": [["In", "3a", 0, 0, 0], ["In", "3a", 0, 0, 0.2067], ["In", "3a", 0, 0, 0.4897], ["Cr", "3a", 0, 0, 0.6961], ["S", "9b", 0.0362, 0.3405, 0.7677], ["S", "9b", 0.0456, 0.6694, 0.2717]], "relaxed_in": "r²SCAN", "starting_structure": "a calculated one from the Alexandria database"}, "values": {"refractive_index_at_long_wavelengths": 2.81, "electronic_permittivity": 7.88, "refractive_index_at_589_nm": 3.13, "refractive_index_at_589_nm_by_polarisation": {"across c": 3.12, "along c": 3.15}, "birefringence_at_long_wavelengths": 0.011, "birefringence_at_589_nm": 0.029, "abbe_number": null, "onset_of_direct_absorption_at_1_per_μm_eV": 2.41, "onset_above_band_gap_eV": 0.17, "onset_of_direct_absorption_at_10_per_μm_eV": 2.8, "direct_absorption_at_589_nm_per_μm": 0, "efficiency_of_an_ideal_solar_cell_0.5_μm_thick_by_direct_absorption_percent": 12.9}, "ground_state": {"method": "r²SCAN", "program": "dft", "energy_above_hull_meV_per_atom": 40, "magnetic_order": "antiferromagnetic"}, "notes_on_the_results": {"notes": ["Every transition is moved up by 0.66 eV, which makes the least direct gap 2.36 eV, as in HSE06. The band gap in HSE06 is 2.24 eV, and without phonons nothing is absorbed between the two.", "The transition across r²SCAN's least direct gap is weak: its Kane energy 2|p|²/m is 0.12 eV, as a mean over polarisations (0.04 across c and 0.28 along c). The first transition at that point whose mean Kane energy is 1 eV or more lies 1.77 eV higher.", "Some polarisation reaches 1 per μm at 2.37 eV, and at 2.50 eV all of them do, a spread of 0.13 eV. By axis, it is first reached at 2.45 eV across c and 2.38 eV along c.", "Up to 9 eV, the mean ε₂, smoothed, has peaks of 10 at 4.1 eV and 7.6 at 7.2 eV.", "The mean index rises by 0.4322 from 656 to 486 nm, for an Abbe number of 4.9, which doesn't count, since the crystal absorbs at or near those wavelengths.", "Sunlight (AM1.5G) offers 10.0 mA/cm² above the band gap of 2.24 eV, of which a film 500 nm thick on a mirror, with no reflection at its front, absorbs 7.3 by direct transitions. With only the radiative loss of a perfect absorber with that gap, a film's efficiency would be 12.9%.", "The order of its spins splits polarisations that the given structure makes alike, so the spread of the onsets is unsure, and the birefringence may owe something to that order.", "The remaining notes are on the crystal's structure and ground state.", "Without a U, the gap in r²SCAN of a compound with moments on an open d shell can be several times too narrow."]}, "run_times": {"this_property": ["HSE06 single point with band energies (20 atoms, 18 k-points, bands at 9 k-points, spin-polarised): 2.0 min on 16 vCPUs (AMD EPYC).", "r²SCAN single point with independent-particle optics, 2 runs (20 atoms, 108 k-points, spin-polarised): 72 s (1 k-point for the optics, 43 empty bands) and 2.0 h (90 empty bands) on 16 vCPUs (AMD EPYC).", "Together these used 33 vCPU-hours."]}}